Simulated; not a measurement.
{"formula": "SmSF", "space_group": "P4/nmm", "property": "surface energy and band edges", "of": {"face": "(0 0 1)", "termination": "S, with Sm at 0.86 Å beneath it as cut"}, "method": {"name": "r²SCAN on a slab, with HSE06 for the band edges that are marked so", "program": "our DFT code", "known_error": "In our tests on ten faces, ionisation energies were on average 0.4 eV off in HSE06 and 0.8 in r²SCAN, and up to 1.1 and 1.7 too low (MgO), and seven faces' affinities 0.3 and 0.4 eV off on average, and up to 0.9 and 1.2; the surface energy is untested."}, "notes": ["The cut breaks 13.3 Sm–S (2.89 Å) bonds per nm², for the two new faces together.", "The band edges leave out the 4f levels of Sm, which may really lie in the gap and set the ionisation energy or the affinity.", "The slab is bare and stoichiometric. A learned potential (PET-OMat) chose its cut and starting positions, from which r²SCAN relaxed it, with its middle held. A reconstruction may have been missed.", "The remaining notes are on the crystal's structure and ground state.", "Sm is calculated as trivalent, with its 4f electrons held in the core, so their moment and levels are left out. Its PAW file is pslibrary's, regenerated with an added f projector that was set by agreement with VASP.", "Sm's empty 4f level may really lie below the conduction band, and narrow the gap.", "The gap in r²SCAN is typically 20 to 30% too narrow, by our tests."], "values": {"surface_energy_J_per_m2": 0.58, "ionisation_energy_eV": 6.77, "electron_affinity_eV": 5.13, "ionisation_energy_hse06_eV": 7.11, "electron_affinity_hse06_eV": 4.97, "gap_at_face_eV": 1.65, "tensile_surface_stress_averaged_over_directions_N_per_m": 3.1, "outer_atoms_move_out_from_slab_middle_A": {"S": 0.08}}, "structure": {"origin_choice": 2, "cell": {"a": 3.875, "c": 6.878}, "sites": [["Sm", "2c", 0.25, 0.25, 0.2274], ["S", "2c", 0.25, 0.25, 0.6473], ["F", "2a", 0.75, 0.25, 0]], "relaxed_in": "r²SCAN", "starting_structure": "a measured one from the Crystallography Open Database", "slab": {"atoms": 18, "thickness_A": 20.6, "surface_cell": {"a": 3.88, "b": 3.88, "gamma": 90.0}}}, "ground_state": {"method": "r²SCAN", "program": "our DFT code", "energy_above_hull_meV_per_atom": 0, "magnetic_order_without_4f_moments": "none"}, "run_times": {"this_property": ["The learned potential PET-OMat, first guess at the structure, which DFT may not use (6 atoms): 13 s on 4 vCPUs (AMD EPYC).", "The learned potential PET-OMat, screening and relaxations of candidate slabs, 3 runs (at most 128 atoms): from 49 s (1 face) to 2.5 min (12 faces) on 16 vCPUs (AMD EPYC), summing to 4.2 min.", "Our DFT code, r²SCAN relaxation in a fixed cell, 2 runs (25 k-points, cell with vacuum): 14 s (12 atoms, 4 steps) and 18 s (18 atoms, 2 steps) on 4 vCPUs (AMD EPYC).", "Our DFT code, r²SCAN relaxation in a fixed cell, 6 runs (cell with vacuum): from 13 s (24 atoms, 15 k-points, 5 steps) to 69 s (72 atoms, 10 k-points, 7 steps) on 16 vCPUs (AMD EPYC), summing to 3.1 min.", "Our DFT code, r²SCAN single point, 11 runs: from 7 s (6 atoms, 144 k-points) to 35 s (48 atoms, 4 k-points, cell with vacuum) on 4 vCPUs (AMD EPYC), summing to 2.8 min.", "Our DFT code, r²SCAN single point, 5 runs (cell with vacuum): from 11 s (30 atoms, 18 k-points) to 44 s (72 atoms, 12 k-points) on 16 vCPUs (AMD EPYC), summing to 1.8 min.", "Our DFT code, r²SCAN single point with band energies, 4 runs (cell with vacuum): from 11 s (18 atoms, 36 k-points, bands at 23 k-points) to 99 s (72 atoms, 12 k-points, bands at 21 k-points) on 16 vCPUs (AMD EPYC), summing to 3.0 min.", "Our DFT code, r²SCAN single point with band energies, 2 runs (6 atoms, bands at 1 k-point): 6 s (108 k-points) and 7 s (64 k-points) on 4 vCPUs (AMD EPYC).", "Our DFT code, HSE06 single point with band energies (6 atoms, 108 k-points, bands at 2 k-points): 24 s on 16 vCPUs (AMD EPYC).", "Our DFT code, HSE06 single point, 4 runs (cell with vacuum): from 33 s (12 atoms, 16 k-points) to 9.2 min (48 atoms, 4 k-points) on 16 vCPUs (AMD EPYC), summing to 18 min.", "Together these used 8.3 vCPU-hours.", "These runs were for 4 cuts of its faces together."]}}